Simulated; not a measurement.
{"formula": "LaZn2Ga5", "space_group": "Immm", "property": "electric field gradients and quadrupole couplings", "method": {"name": "r²SCAN", "program": "dft", "known_error": "In our tests on 74 crystals, 83 quadrupole couplings of various elements lay typically 10% from the measured ones, and within 25% four times in five, though small ones can be far off."}, "notes": ["The gradients are for atoms at rest. Vzz is the tensor's principal value of largest size. A coupling is the size of eQVzz/h, for the isotope's tabulated quadrupole moment Q (Stone, IAEA, INDC(NDS)-0833, 2021). A site's number counts its element's sites in the structure's order."], "caution": "Some of these results are doubtful; see the notes after them.", "values": {"sites": {"La": {"Vzz_1e21_V_per_m2": 6.57, "asymmetry": 0.29, "isotope": "139La", "quadrupole_coupling_size_MHz": 32.7, "highest_NQR_line_MHz": 6.96}, "Zn": {"Vzz_1e21_V_per_m2": 1.99, "asymmetry": 0.33, "isotope": "67Zn", "quadrupole_coupling_size_MHz": 5.86, "highest_NQR_line_MHz": 1.72}, "Ga1": {"Vzz_1e21_V_per_m2": 5.64, "asymmetry": 0.56, "Vzz_axis": "along a", "isotope": "69Ga", "quadrupole_coupling_size_MHz": 23.3, "highest_NQR_line_MHz": 12.2}, "Ga2": {"Vzz_1e21_V_per_m2": -5.64, "asymmetry": 0.08, "Vzz_axis": "along b (towards a neighbouring Ga)", "isotope": "69Ga", "quadrupole_coupling_size_MHz": 23.3, "highest_NQR_line_MHz": 11.7}}}, "structure": {"cell": {"a": 4.283, "b": 6.886, "c": 10.33}, "sites": [["La", "2a", 0, 0, 0], ["Zn", "4j", 0.5, 0, 0.2556], ["Ga", "2d", 0.5, 0, 0.5], ["Ga", "8l", 0, 0.1888, 0.3663]], "relaxed_in": "r²SCAN", "starting_structure": "a calculated one from the Alexandria database"}, "ground_state": {"method": "r²SCAN", "program": "dft", "energy_above_hull_meV_per_atom": 115, "magnetic_order": "none"}, "notes_on_the_results": {"notes": ["By Löwdin's projections, Ga1's p orbital along the axis of Vzz holds 0.59 electrons, and the two across it 0.81 each on average; Ga2's p orbital along the axis of Vzz holds 0.87 electrons, and the two across it 0.74 each on average. These counts move charge from anions to cations, so they compare only between sites with like neighbours, and to about 0.03 electron. In our tests such counts followed large changes of a gradient, but not always those of about 10%.", "At La and Zn, a coarser mesh of k-points may change the gradient by up to a quarter, or by 0.04 × 10²¹ V/m² where it is small."]}, "run_times": {"this_property": ["r²SCAN single point with electric field gradients, 2 runs (8 atoms): 13 s (2,560 k-points) and 19 s (1,500 k-points) on 16 vCPUs.", "r²SCAN single point (8 atoms, 576 k-points): 54 s on 4 vCPUs (Intel Xeon).", "Together these used 12 vCPU-minutes."]}}